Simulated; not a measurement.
{"formula": "Sc2Pt9Sb", "space_group": "P4/mmm", "property": "Bader charges", "method": {"name": "r²SCAN, with Bader's analysis of the density", "program": "our DFT code", "known_error": "In our tests on over 100 crystals, our DFT code's and VASP's mean charges of an element differed by 0.01 e in the median, and by about 0.3 e at most, in perchlorates, where our DFT code's match a calculation with all the electrons."}, "notes": ["Sites are numbered by element in the order of the structure's list, and are given only where an element's atoms differ by 0.05 e or more.", "A Bader charge is not an oxidation state: in a salt it's usually smaller, and in an alloy it also counts how the atoms share the space.", "Our own script averages the atoms' charges, and gives any maximum of the density on a bond between two like atoms of a non-metal or metalloid to those atoms.", "Electrons between the atoms, as in an electride, count as an atom's unless the density has a maximum there.", "The values leave out spin–orbit coupling."], "values": {"mean_charges_e": {"Sc": 1.73, "Pt": -0.5, "Sb": 1.04}, "charges_of_unlike_sites_e": {"Pt1": -0.42, "Pt2": -0.59, "Pt3": -0.54, "Pt4": -0.45}, "mean_basin_volumes_Å3": {"Sc": 9.1, "Pt": 17.7, "Sb": 15.1}}, "structure": {"cell": {"a": 3.987, "c": 12.097}, "sites": [["Sc", "2g", 0, 0, 0.3382], ["Pt", "1c", 0.5, 0.5, 0], ["Pt", "2e", 0, 0.5, 0.5], ["Pt", "2h", 0.5, 0.5, 0.3348], ["Pt", "4i", 0, 0.5, 0.1716], ["Sb", "1a", 0, 0, 0]], "relaxed_in": "r²SCAN", "starting_structure": "a calculated one from the Alexandria database"}, "ground_state": {"method": "r²SCAN", "program": "our DFT code", "energy_above_hull_meV_per_atom": 37, "magnetic_order": "none"}, "run_times": {"this_property": ["Our DFT code, r²SCAN single point with Bader charges (12 atoms, 486 k-points): 33 s on 4 vCPUs (AMD EPYC)."]}}